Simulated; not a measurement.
{"material": "A free film of polar orthorhombic (Pca2₁) ZrO2 with (001) faces, 3 layers of cations thick, at its crystal's own lattice, with 1 × (F⁻ added on the polarisation's positive face and O replaced by F on its negative one) in the cell", "series": ["A free film of polar orthorhombic (Pca2₁) ZrO2 with (001) faces, at its crystal's own lattice, with 1 × (F⁻ added on the polarisation's positive face and O replaced by F on its negative one) in the cell. What changes is the thickness.", "A free film of polar orthorhombic (Pca2₁) ZrO2 with (001) faces, 3 layers of cations thick, at its crystal's own lattice. What changes is what cancels the polarisation's bound charge.", "A free film of a compound in the phase polar orthorhombic (Pca2₁) with (001) faces, 3 layers of cations thick, at its crystal's own lattice, with 1 × (F⁻ added on the polarisation's positive face and O replaced by F on its negative one) in the cell. What changes is the compound."], "method": "Plane-wave PAW DFT in VASP 6.6.1, with static nuclei and a 600 eV cutoff, on a neutral periodic film of Zr6O11F2 with 14 Å of vacuum and a dipole correction. It was cut from the crystal's r²SCAN+rVV10 structure (indexed on a cell of 5.273, 5.062 and 5.085 Å at 90.0°, 90.0° and 90.0°), with a face of 5.062 × 5.273 Å at 90.0°. Energies are on a 2×2 k-mesh that is shifted off Γ. Levels are on a 2×2 one with Γ, which can miss a band's edge, and so are HSE06's energies, as differences from r²SCAN+rVV10's. One-shot HSE06 is HSE06's energy and levels on r²SCAN+rVV10's orbitals, without self-consistency. There is no vibrational energy, substrate or electrode. The learned potential PET-MAD, with an electrostatic term of ours, relaxed 768 arrangements of a face on 1 cut of the crystal, with the inside held, and then 24 whole films. It also relaxed 2 starts made from the forms that like films take at another thickness or strain, in a smaller cell or in a like compound. With steps from PET-MAD, r²SCAN+rVV10 relaxed 2 structures, and this is the lowest that keeps the phase. The others ended +0.10 eV from it. No larger cell was searched, and no other phase unless this film or a like one fell into it. Every atom was free, with no symmetry. The other functionals' values are single points on that structure and on its crystal's. By our own marks, a film keeps its phase if at most a twentieth of its middle layers' bonds break, as few are new, and as vectors they lie within 0.35 Å of the crystal's on average. A bond that moves by over 1.2 Å counts as broken.", "known_errors": ["We have no measured energy for this sort of ending.", "The crystals' ionisation energies in HSE06, one-shot or self-consistent, against 9 from photoemission on oxides and GaN: 7% off on average (our mark is 10%), and 3 are too large in size; the changes between them are 71% off (mark 50%), and 24 of 27 go the right way. This missed our marks.", "A search with twice the effort, from another seed, found a lower form, by over 0.02 J/m², in 3 of 34 films with an ending or moved ions that keep their phase. The largest gain was 0.09 J/m², or 8% of their mean surface energy.", "The records give the forms so found, but a film with no such start may have missed as much.", "In PBEsol, Quantum ESPRESSO's energies for each area differ from VASP's by 1.1% on average, in 82 of our bare films.", "On average over the 319 of our bare ZrO2 films that had both, one-shot HSE06 differs from self-consistent HSE06 by 0.2% in the energy for each area, +0.05 eV (+0.6%) in the ionisation energy and +0.12 eV (+2.4%) in the gap."], "doubts": ["Some of these results are doubtful; see the notes after them."], "thickness_at_the_crystal's_density_nm": 0.76, "r²SCAN+rVV10_phase": "Of the 28 bonds that its middle has as cut, it has broken 0, and it has made 0 new. As vectors they lie 0.24 Å from the crystal's. The coordination there is 6.7. So it keeps its phase.", "energies": {"about": "The film's energy over that of its crystal and the gases, for the area of its two faces, so it's their mean. The cell takes up 2 HF and gives off 1 H2O, as free molecules at 0 K.", "surface_energy_J_per_m2": {"r²SCAN+rVV10": 1.183, "r²SCAN": 0.985, "PBEsol": 0.959, "LDA": 1.095, "one-shot HSE06": 0.933, "HSE06": 0.931, "spread_as_percent_of_the_main_value": 21}, "the_compound's_usual_phase": "monoclinic (P2₁/c)", "the_film's_energy_over_that_phase's_crystal_and_the_gases_meV_per_cation": {"r²SCAN+rVV10": 691.8, "r²SCAN": 596.9, "PBEsol": 584.9, "LDA": 648.1, "one-shot HSE06": 580.4, "HSE06": 579.5}, "its_own_crystal's_part_of_that_meV_per_cation": {"r²SCAN+rVV10": 34.8, "r²SCAN": 50.0, "PBEsol": 52.3, "LDA": 40.1, "one-shot HSE06": 62.4, "HSE06": 62.7}, "energy_of_the_change_from_the_bare_film_eV": {"for": "each pair of charges", "r²SCAN+rVV10": -4.138, "r²SCAN": -4.015, "PBEsol": -3.708, "LDA": -4.071, "one-shot HSE06": -3.775, "HSE06": -3.781, "methods_agree_on_the_sign": "yes"}}, "r²SCAN+rVV10_stress": {"about": "The film's stress beyond its crystal's, as the mean of its two faces. It's positive where a face would shrink, and x is along the cell's first axis.", "surface_stress_N_per_m": {"xx": 1.58, "yy": -0.56, "xy": 1.26}}, "r²SCAN+rVV10_polarisation": {"the_crystal's_bound_charge_by_formal_charges": "0.91 e on each face of the cell (55 μC/cm²), positive on the bottom", "opposite_charge_of_the_moved_ions_e": 1, "cations'_mean_shift_against_the_anions_along_x_y_and_the_normal_A": {"in_the_crystal": [0.0, 0.0, -0.289], "in_the_film's_middle": [0.021, -0.011, -0.342]}, "about_that_shift": "The film's is the crystal's, plus the mean change in each middle cation's offset from the centre of the 8 anions that are its nearest in the unstrained crystal. ", "that_shift_in_the_middle_along_the_crystal's_as_percent_of_it": 118}, "levels_eV": {"the_top's_vacuum_over_the_bottom's": {"r²SCAN+rVV10": 1.38, "r²SCAN": 1.38, "PBEsol": 1.28, "LDA": 1.28, "HSE06": 1.43}, "about_the_edges": "Against the vacuum beside each face. The film's own edges are its last filled and first empty levels, wherever in the film they lie. The crystal's edges are those of the bulk, placed by the mean potential at the middle layers' cations, so they leave out surface states and confinement.", "the_film's_own_edges": {"r²SCAN+rVV10": {"top": {"ionisation_energy": 7.35, "electron_affinity": 3.95}, "bottom": {"ionisation_energy": 5.97, "electron_affinity": 2.58}, "gap": 3.39}, "one-shot HSE06": {"top": {"ionisation_energy": 8.12, "electron_affinity": 3.5}, "bottom": {"ionisation_energy": 6.75, "electron_affinity": 2.12}, "gap": 4.63}, "HSE06": {"top": {"ionisation_energy": 8.11, "electron_affinity": 3.6}, "bottom": {"ionisation_energy": 6.68, "electron_affinity": 2.17}, "gap": 4.51}}, "the_crystal's_edges": {"r²SCAN+rVV10": {"top": {"ionisation_energy": 8.11, "electron_affinity": 3.73}, "bottom": {"ionisation_energy": 6.74, "electron_affinity": 2.36}, "gap": 4.38}, "one-shot HSE06": {"top": {"ionisation_energy": 8.86, "electron_affinity": 3.25}, "bottom": {"ionisation_energy": 7.49, "electron_affinity": 1.88}, "gap": 5.61}, "HSE06": {"top": {"ionisation_energy": 8.88, "electron_affinity": 3.38}, "bottom": {"ionisation_energy": 7.45, "electron_affinity": 1.94}, "gap": 5.51}}, "change_in_the_crystal's_ionisation_energy_from_the_bare_film_as_the_faces'_mean": {"r²SCAN+rVV10": 0.0, "one-shot HSE06": 0.01, "HSE06": 0.0, "methods_agree_on_the_sign": "too close to tell"}}, "r²SCAN+rVV10_structure": {"about": "Coordinations are Hoppe's effective ones, with their weighted bond lengths. An anion's charge is Bader's, with its hydrogens'. A face's anions are those down to 1.2 Å under its outer layer of cations.", "space_group_within_0.05_A": "P1", "its_cut_leaves_two_like_faces": false, "the_crystal": {"coordination": 6.8, "bond_A": 2.148, "bader_charge_e": 2.68, "anions": ["4 O on 3 cations at 2.12 Å, -1.33 e", "4 O on 4 cations at 2.19 Å, -1.35 e"]}, "layers_of_cations_from_the_top": {"coordination": [5.7, 6.7, 5.5], "bond_A": [2.103, 2.158, 2.078], "bader_charge_e": [2.66, 2.68, 2.65]}, "spacings_between_them_A": [2.491, 2.421], "their_changes_from_the_crystal's_percent": [-2.0, -4.8], "each_face's_anions_and_any_foreign_ones_inside": {"top": ["1 F on 2 cations at 2.16 Å, -0.77 e", "1 O on 2 cations at 1.99 Å, -1.20 e", "2 O on 3 cations at 2.17 Å, -1.34 e"], "bottom": ["1 F on 2 cations at 2.24 Å, -0.79 e", "1 O on 2 cations at 2.02 Å, -1.29 e", "1 O on 3 cations at 2.14 Å, -1.26 e", "1 O on 4 cations at 2.23 Å, -1.35 e"]}, "cell_A": [[5.062, 0.0, 0.0], [0.0, 5.273, 0.0], [0.0, 0.0, 21.5]], "fractional_positions": {"F": "0.4743 0.2219 0.6743; 0.4420 0.2163 0.3257", "O": "0.5291 0.7203 0.6678; 0.0769 0.6258 0.5919; 0.9351 0.1245 0.5913; 0.4635 0.2555 0.5582; 0.5463 0.7550 0.5506; 0.0946 0.8785 0.4793; 0.8909 0.4026 0.4781; 0.4290 0.2432 0.4426; 0.5280 0.7356 0.4302; 0.8737 0.0976 0.3858; 0.0589 0.6280 0.3590", "Zr": "0.3016 0.9521 0.6152; 0.7161 0.4773 0.6152; 0.2596 0.5241 0.5014; 0.7395 0.0385 0.4973; 0.2328 0.9627 0.3875; 0.7357 0.4468 0.3860"}}, "notes_on_the_results": {"doubts": ["The bare film that its change counts from is only metastable, 0.75 J/m² over one that has left the phase, in r²SCAN+rVV10."]}, "run_times": ["a crystal's r²SCAN+rVV10 relaxation in VASP, with steps from PET-MAD, 10 runs (12 to 24 atoms): 274 to 1,537 s each on 16 vCPUs (AMD EPYC, Intel Xeon).", "a search of the faces with the learned potential PET-MAD, 5 runs (18 to 19 atoms): 97 to 525 s each on 16 vCPUs (AMD EPYC, Intel Xeon).", "a film's r²SCAN+rVV10 relaxation in VASP, with steps from PET-MAD, 8 runs (18 to 19 atoms): 275 to 2,120 s each on 8 vCPUs (AMD EPYC, Intel Xeon).", "relaxations with the learned potential PET-MAD, 3 runs (18 to 19 atoms): 21 to 37 s each on 8 vCPUs (AMD EPYC).", "a film's single points in VASP, in r²SCAN+rVV10, r²SCAN, PBEsol and the LDA, with Bader's charges by critic2, 2 runs (18 to 19 atoms): 278 to 306 s each on 8 vCPUs (AMD EPYC, Intel Xeon).", "a film's one-shot HSE06 single point in VASP, after one in r²SCAN+rVV10, 2 runs (18 to 19 atoms): 133 to 156 s each on 16 vCPUs (AMD EPYC, Intel Xeon).", "a film's HSE06 single point in VASP, after one in r²SCAN+rVV10, 2 runs (18 to 19 atoms): 685 to 992 s each on 16 vCPUs (AMD EPYC, Intel Xeon).", "a crystal's single points in VASP, in r²SCAN+rVV10, r²SCAN, PBEsol and the LDA, with Bader's charges by critic2 (12 atoms): 222 s on 8 vCPUs (AMD EPYC).", "a crystal's one-shot HSE06 single point in VASP, after one in r²SCAN+rVV10, 3 runs (12 atoms): 152 to 197 s each on 8 vCPUs (AMD EPYC).", "a crystal's HSE06 single point in VASP, after one in r²SCAN+rVV10 (12 atoms): 718 s on 16 vCPUs (AMD EPYC).", "a crystal's single points in VASP, in r²SCAN+rVV10, r²SCAN, PBEsol and the LDA, with Bader's charges by critic2, 2 runs (12 atoms): 179 to 240 s each on 16 vCPUs (AMD EPYC).", "a crystal's HSE06 single point in VASP, after one in r²SCAN+rVV10, 2 runs (12 atoms): 1,148 to 1,197 s each on 32 vCPUs (AMD EPYC).", "a crystal's r²SCAN+rVV10 relaxation in VASP, with steps from PET-MAD, 2 runs (12 atoms): 330 to 446 s each on 8 vCPUs (Intel Xeon).", "a molecule's r²SCAN+rVV10 relaxation in VASP, and its single points in the other functionals, 2 runs (2 to 3 atoms): 457 to 496 s each on 16 vCPUs (AMD EPYC)."]}